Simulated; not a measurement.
{"formula": "La3RuCu", "space_group": "P-1", "property": "electric field gradients and quadrupole couplings", "method": {"name": "r²SCAN", "program": "dft", "known_error": "In our tests on 74 crystals, 83 quadrupole couplings of various elements lay typically 10% from the measured ones, and within 25% four times in five, though small ones can be far off."}, "notes": ["The gradients are for atoms at rest. Vzz is the tensor's principal value of largest size. A coupling is the size of eQVzz/h, for the isotope's tabulated quadrupole moment Q (Stone, IAEA, INDC(NDS)-0833, 2021). A site's number counts its element's sites in the structure's order.", "At La1, La2, La3 and Ru, a coarser mesh of k-points may change the gradient by up to a quarter, or by 0.04 × 10²¹ V/m² where it is small."], "caution": "Some of these results are doubtful; see the notes after them.", "structure": {"cell": {"a": 5.976, "b": 6.936, "c": 7.492, "alpha": 72.42, "beta": 83.98, "gamma": 68.41}, "sites": [["La", "2i", 0.0489, 0.4274, 0.2912], ["La", "2i", 0.2553, 0.791, 0.922], ["La", "2i", 0.3983, 0.841, 0.374], ["Ru", "2i", 0.098, 0.1329, 0.6035], ["Cu", "2i", 0.2921, 0.175, 0.9764]], "relaxed_in": "r²SCAN", "starting_structure": "a calculated one from the Alexandria database"}, "values": {"sites": {"La1": {"Vzz_1e21_V_per_m2": -14.4, "asymmetry": 0.6, "isotope": "139La", "quadrupole_coupling_size_MHz": 71.9, "highest_NQR_line_MHz": 14.8}, "La2": {"Vzz_1e21_V_per_m2": -9.26, "asymmetry": 0.63, "isotope": "139La", "quadrupole_coupling_size_MHz": 46.1, "highest_NQR_line_MHz": 9.47}, "La3": {"Vzz_1e21_V_per_m2": -6.32, "asymmetry": 0.16, "isotope": "139La", "quadrupole_coupling_size_MHz": 31.5, "highest_NQR_line_MHz": 6.73}, "Ru": {"Vzz_1e21_V_per_m2": -13.2, "asymmetry": 0.92, "isotope": "101Ru", "quadrupole_coupling_size_MHz": 147, "highest_NQR_line_MHz": 39.4}, "Cu": {"Vzz_1e21_V_per_m2": -3.7, "asymmetry": 0.86, "Vzz_axis": "towards a neighbouring Cu", "isotope": "63Cu", "quadrupole_coupling_size_MHz": 19.7, "highest_NQR_line_MHz": 11.0}}}, "ground_state": {"method": "r²SCAN", "program": "dft", "energy_above_hull_meV_per_atom": 64, "magnetic_order": "none"}, "notes_on_the_results": {"notes": ["By Löwdin's projections, Cu's d orbitals hold 9.68 electrons, and dxy + dx²−y² − (dxz + dyz)/2 − dz² is +0.01, with z along the axis of Vzz. These counts move charge from anions to cations, so they compare only between sites with like neighbours, and to about 0.03 electron. A positive imbalance makes Vzz more positive, but uneven p orbitals, which aren't counted, often outweigh it.", "Where the asymmetry is near 1, Vzz's sign and axis say little."]}, "run_times": {"this_property": ["r²SCAN single point with electric field gradients, 2 runs (10 atoms): 75 s (756 k-points) and 2.1 min (1,540 k-points) on 16 vCPUs (Intel Xeon).", "r²SCAN single point (10 atoms, 360 k-points): 62 s on 16 vCPUs (Intel Xeon).", "Together these used 71 vCPU-minutes."]}}